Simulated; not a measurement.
{"formula": "SrIn2SnO6", "space_group": "R3", "property": "band gap", "method": {"name": "HSE06, without phonons or spin–orbit coupling, but for the values that name the coupling", "program": "dft", "known_error": "In our tests on 31 oxides and halides of Zn, Cd, Ga, In, Ge, Sn or Sb, HSE06's gap was nearly always narrower than the measured one, by 0.55 eV on average."}, "notes": ["HSE06's band edges were sought on its k-mesh, at points where the ground state's bands lie at or near their edges, and where its own levels pointed to a narrower gap. So a place that symmetry doesn't fix is usually taken from those bands, and is only rough.", "The change that spin–orbit coupling makes to the gap is from HSE06 made self-consistent with it.", "Coordinates of k are in the reciprocal axes of the conventional cell."], "structure": {"cell": {"a": 5.619, "c": 14.9}, "sites": [["Sr", "3a", 0, 0, 0], ["In", "3a", 0, 0, 0.2226], ["In", "3a", 0, 0, 0.7315], ["Sn", "3a", 0, 0, 0.525], ["O", "9b", 0.0058, 0.3259, 0.1305], ["O", "9b", 0.0906, 0.7219, 0.2876]], "relaxed_in": "r²SCAN", "starting_structure": "a calculated one from the Alexandria database"}, "values": {"band_gap_eV": 3.02, "gap_type": "indirect", "valence_top_at": "near k = (0.39, −0.36, 0.67)", "conduction_bottom_at": "Γ", "least_direct_gap_eV": 3.13, "least_direct_gap_at": "Γ", "band_gap_with_spin_orbit_eV": 3.01, "least_direct_gap_with_spin_orbit_eV": 3.12}, "ground_state": {"method": "r²SCAN", "program": "dft", "energy_above_hull_meV_per_atom": 74, "band_gap_eV": 2.06, "band_gap_with_spin_orbit_eV": 2.06, "magnetic_order": "none"}, "run_times": {"this_property": ["HSE06 single point with band energies, 2 runs (10 atoms, bands at 1 k-point): 9 s (3×3×3 k-mesh) and 14 s (4×4×4 k-mesh) on 16 vCPUs.", "HSE06+SOC single point with band energies (10 atoms, 3×3×3 k-mesh, bands at 1 k-point): 60 s on 16 vCPUs (Intel Xeon).", "Together these used 22 vCPU-minutes."]}}